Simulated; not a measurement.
{"formula": "Hf2O(PO4)2", "space_group": "C2/m", "property": "electric field gradients and quadrupole couplings", "method": {"name": "r²SCAN", "program": "dft", "known_error": "In our tests on 74 crystals, 83 quadrupole couplings of various elements lay typically 10% from the measured ones, and within 25% four times in five, though small ones can be far off."}, "notes": ["The gradients are for atoms at rest. Vzz is the tensor's principal value of largest size. A coupling is the size of eQVzz/h, for the isotope's tabulated quadrupole moment Q (Stone, IAEA, INDC(NDS)-0833, 2021). A site's number counts its element's sites in the structure's order.", "Spin–orbit coupling is left out, which can move the gradients at and beside Hf. In our tests it moved some heavy elements' by next to nothing, and Bi's in Bi₂Se₃ by over half.", "The remaining notes are on the crystal's structure and ground state.", "The gap in r²SCAN is typically 20 to 30% too narrow, by our tests."], "caution": "Some of these results are doubtful; see the notes after them.", "structure": {"cell": {"a": 13.692, "b": 6.59, "c": 10.075, "beta": 131.69}, "sites": [["Hf", "4i", 0.0571, 0, 0.4028], ["Hf", "4i", 0.3158, 0, 0.8649], ["P", "4i", 0.1698, 0, 0.0427], ["P", "4i", 0.4075, 0, 0.6639], ["O", "4i", 0.0327, 0, 0.8566], ["O", "4i", 0.1142, 0, 0.6565], ["O", "4i", 0.2667, 0, 0.5963], ["O", "4i", 0.2732, 0, 0.025], ["O", "4i", 0.4847, 0, 0.8668], ["O", "8j", 0.0696, 0.3108, 0.3965], ["O", "8j", 0.1849, 0.1899, 0.1422]], "relaxed_in": "r²SCAN", "starting_structure": "a calculated one from the Materials Project"}, "values": {"sites": {"Hf1": {"Vzz_1e21_V_per_m2": 17.7, "asymmetry": 0.9, "isotope": "177Hf", "quadrupole_coupling_size_MHz": 1440, "highest_NQR_line_MHz": 282}, "Hf2": {"Vzz_1e21_V_per_m2": -19.6, "asymmetry": 0.64, "isotope": "177Hf", "quadrupole_coupling_size_MHz": 1597, "highest_NQR_line_MHz": 328}, "P1": {"Vzz_1e21_V_per_m2": -0.91, "asymmetry": 0.85}, "P2": {"Vzz_1e21_V_per_m2": 2.65, "asymmetry": 0.95}, "O1": {"Vzz_1e21_V_per_m2": 9.04, "asymmetry": 0.18, "Vzz_axis": "towards a neighbouring P", "isotope": "17O", "quadrupole_coupling_size_MHz": 5.59, "highest_NQR_line_MHz": 1.67}, "O2": {"Vzz_1e21_V_per_m2": 2.32, "asymmetry": 0.09, "Vzz_axis": "towards a neighbouring Hf", "isotope": "17O", "quadrupole_coupling_size_MHz": 1.43, "highest_NQR_line_MHz": 0.429}, "O3": {"Vzz_1e21_V_per_m2": 8.55, "asymmetry": 0.55, "Vzz_axis": "towards a neighbouring P", "isotope": "17O", "quadrupole_coupling_size_MHz": 5.29, "highest_NQR_line_MHz": 1.51}, "O4": {"Vzz_1e21_V_per_m2": 9.93, "asymmetry": 0.03, "Vzz_axis": "towards a neighbouring P", "isotope": "17O", "quadrupole_coupling_size_MHz": 6.15, "highest_NQR_line_MHz": 1.84}, "O5": {"Vzz_1e21_V_per_m2": 8.38, "asymmetry": 0.53, "Vzz_axis": "towards a neighbouring P", "isotope": "17O", "quadrupole_coupling_size_MHz": 5.19, "highest_NQR_line_MHz": 1.48}, "O6": {"Vzz_1e21_V_per_m2": 9.39, "asymmetry": 0.07, "Vzz_axis": "towards a neighbouring P", "isotope": "17O", "quadrupole_coupling_size_MHz": 5.81, "highest_NQR_line_MHz": 1.74}, "O7": {"Vzz_1e21_V_per_m2": 9.34, "asymmetry": 0.13, "Vzz_axis": "towards a neighbouring P", "isotope": "17O", "quadrupole_coupling_size_MHz": 5.78, "highest_NQR_line_MHz": 1.73}}}, "ground_state": {"method": "r²SCAN", "program": "dft", "energy_above_hull_meV_per_atom": 0, "magnetic_order": "none"}, "notes_on_the_results": {"notes": ["By Löwdin's projections, O4's p orbital along the axis of Vzz holds 1.53 electrons, and the two across it 1.78 each on average; O6's p orbital along the axis of Vzz holds 1.55 electrons, and the two across it 1.77 each on average; O7's p orbital along the axis of Vzz holds 1.55 electrons, and the two across it 1.77 each on average. These counts move charge from anions to cations, so they compare only between sites with like neighbours, and to about 0.03 electron. In our tests such counts followed large changes of a gradient, but not always those of about 10%.", "Where the asymmetry is near 1, Vzz's sign and axis say little."]}, "run_times": {"this_property": ["r²SCAN single point with electric field gradients (26 atoms, 108 k-points): 10 s on 16 vCPUs (AMD EPYC).", "r²SCAN single point (26 atoms, 108 k-points): 19 s on 16 vCPUs (AMD EPYC).", "Together these used 7.7 vCPU-minutes."]}}